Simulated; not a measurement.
{"formula": "Ba4FeTaO8", "space_group": "Cmmm", "property": "refractive index and optical absorption", "method": {"name": "r²SCAN+U by independent particles, moved to HSE06's gap, without excitons, local fields, phonons or spin–orbit coupling", "program": "dft", "known_error": "We have no test on magnets, and in our tests on 54 other crystals with direct gaps over 1.2 eV, it missed the refractive index measured below the gap by 3% on average."}, "notes": ["In a magnet one shift for all transitions is crude, and those within an ion's own shell, which colour many such crystals, are missing.", "The onsets share the error of HSE06's gap. In our tests on 44 magnetic insulators of 3d metals, HSE06 missed the measured gap, mostly an edge of absorption, by 0.7 eV on average, and was usually too wide.", "The remaining notes are on the crystal's structure and ground state.", "In our tests on oxides, the gap in r²SCAN with a U missed measured ones by 0.5 eV on average, and was about as often too wide as too narrow.", "r²SCAN+U can choose the wrong magnetic order, or give one to a crystal that really has none."], "structure": {"cell": {"a": 5.761, "b": 13.352, "c": 5.758}, "sites": [["Ba", "4i", 0, 0.3531, 0], ["Ba", "4j", 0, 0.1445, 0.5], ["Fe", "2a", 0, 0, 0], ["Ta", "2c", 0.5, 0, 0.5], ["O", "4i", 0, 0.1522, 0], ["O", "4j", 0, 0.3489, 0.5], ["O", "8o", 0.2556, 0, 0.2566]], "relaxed_in": "r²SCAN+U (U = 2.5 eV on Fe)", "starting_structure": "a calculated one, made by putting other elements into a structure from the Materials Project or the Crystallography Open Database and relaxing it with the learned potential PET-OMat"}, "values": {"refractive_index_at_long_wavelengths": 2.05, "electronic_permittivity": 4.19, "refractive_index_at_589_nm": 2.1, "refractive_index_at_589_nm_by_polarisation": {"along a": 2.08, "along b": 2.14, "along c": 2.08}, "birefringence_at_long_wavelengths": 0.043, "birefringence_at_589_nm": 0.053, "abbe_number": 25, "onset_of_direct_absorption_at_1_per_μm_eV": 3.7, "onset_above_band_gap_eV": 0.52, "onset_of_direct_absorption_at_10_per_μm_eV": 4.14, "direct_absorption_at_589_nm_per_μm": 0, "efficiency_of_an_ideal_solar_cell_0.5_μm_thick_by_direct_absorption_percent": 0.5}, "ground_state": {"method": "r²SCAN+U", "program": "dft", "energy_above_hull_meV_per_atom": 0, "magnetic_order": "antiferromagnetic"}, "notes_on_the_results": {"notes": ["Every transition is moved up by 0.98 eV, which makes the least direct gap 3.23 eV, as in HSE06. The band gap in HSE06 is 3.18 eV, and without phonons nothing is absorbed between the two.", "The transition across r²SCAN+U's least direct gap is forbidden or nearly so: its Kane energy 2|p|²/m is under 0.01 eV. The first transition at that point whose mean Kane energy is 1 eV or more lies 2.41 eV higher.", "Direct absorption that is under 1 per μm, but can still matter in a thick piece, begins at the least direct gap of 3.23 eV.", "Some polarisation reaches 1 per μm at 3.66 eV, and at 4.10 eV all of them do, a spread of 0.45 eV. By axis, it is first reached at 4.10 eV along a, 3.66 eV along b and 4.09 eV along c. In between, the strongest absorption falls back to 0.09 per μm, at 3.86 eV.", "Up to 10 eV, the mean ε₂, smoothed, has peaks of 1.7 at 4.4 eV, 2.8 at 5.3 eV, 5.2 at 7.4 eV and 4.7 at 9.3 eV.", "Sunlight (AM1.5G) offers 1.1 mA/cm² above the band gap of 3.18 eV, of which a film 500 nm thick on a mirror, with no reflection at its front, absorbs 0.2. With only the radiative loss of a perfect absorber with that gap, a film's efficiency would be 0.5%."]}, "run_times": {"this_property": ["HSE06 single point with band energies (28 atoms, 18 k-points, bands at 9 k-points, spin-polarised): 67 s on 16 vCPUs (AMD EPYC).", "r²SCAN+U single point with independent-particle optics, 2 runs (28 atoms, 120 k-points, spin-polarised): 61 s (1 k-point for the optics, 102 empty bands) and 71 min (151 empty bands) on 16 vCPUs (AMD EPYC).", "Together these used 19 vCPU-hours."]}}